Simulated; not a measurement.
{"formula": "Cu3VTe4", "space_group": "P-43m", "property": "Seebeck coefficient against doping and temperature", "of": {"carriers": "electrons"}, "method": {"name": "Boltzmann equation at a constant relaxation time, on r²SCAN's bands with spin–orbit coupling and without rVV10", "program": "The DFT code and BoltzTraP2 26.3.1", "known_error": "In our tests on 18 doped crystals with gaps under 1 eV in r²SCAN, it missed 76 measured coefficients by 24 μV/K in the median, and nine in ten by under 100."}, "notes": ["BoltzTraP2 interpolated the bands from 87 k-points that symmetry leaves distinct, and misses further points near the edges by about 1 meV.", "Each mass is that of one parabolic band with as many electrons and the same conductivity or Seebeck coefficient. Those are of the electrons alone, and count the undoped crystal's own among them.", "While one sign of carrier conducts, the coefficient depends on how the relaxation time changes with energy, and not on its length. The second set of values has scattering in proportion to the density of states, which in doped crystals missed measurements by more, nearly always falling short, and sometimes had the wrong sign.", "Doping only moves the Fermi level in the static crystal's bands, which is crude at 10²¹ per cm³. Phonon drag and polarons are left out, and whether the crystal can be so doped or so heated isn't calculated.", "The remaining notes are on the crystal's structure and ground state.", "r²SCAN+rVV10 puts Cu's and Ag's filled d levels too high, so such a compound's gap is typically 0.6 to 1.1 eV too narrow, and can close."], "caution": "Some of these results are doubtful; see the notes after them.", "values": {"net_doping_per_cm3": [1e+18, 1e+19, 1e+20, 1e+21], "seebeck_coefficient_microvolt_per_K": {"300 K": [-734, -536, -340, -157], "600 K": [-114, -596, -416, -221], "900 K": [266, 83, -419, -261]}, "seebeck_coefficient_with_scattering_by_density_of_states_microvolt_per_K": {"300 K": [-650, -452, -260, -105], "600 K": [564, -273, -364, -183], "900 K": [367, 391, -28, -231]}, "conductivity_over_relaxation_time_1e18_per_ohm_m_s": {"300 K": [0.012, 0.12, 1.2, 11], "600 K": [0.021, 0.097, 0.96, 9.0], "900 K": [0.39, 0.31, 0.83, 7.7]}, "undoped_seebeck_coefficient_microvolt_per_K": {"600 K": 388, "900 K": 281}, "undoped_seebeck_coefficient_with_scattering_by_density_of_states_microvolt_per_K": {"600 K": 544, "900 K": 363}, "undoped_conductivity_over_relaxation_time_1e18_per_ohm_m_s": {"600 K": 0.028, "900 K": 0.41}, "undoped_carriers_of_each_sign_per_cm3": {"600 K": 4.7e+17, "900 K": 8e+18}, "fermi_level_above_the_conduction_band_bottom_eV": {"300 K": [-0.15, -0.09, -0.03, 0.04], "600 K": [-0.36, -0.25, -0.13, 0.0], "900 K": [-0.44, -0.4, -0.25, -0.06]}, "conductivity_mass_in_electron_masses": {"300 K": [2.3, 2.3, 2.3, 2.5], "600 K": [2.9, 2.9, 3.0, 3.1], "900 K": [3.5, 3.5, 3.5, 3.7]}, "seebeck_mass_in_electron_masses": {"300 K": [6.4, 6.5, 6.5, 6.5], "600 K": [5.9, 5.9, 5.9, 5.7], "900 K": [5.5, 5.5, 5.5, 5.4]}, "highest_power_factor_over_relaxation_time_1e10_W_per_m_K2_s": {"300 K": 28, "600 K": 44, "900 K": 52}, "doping_at_that_power_factor_per_cm3": {"300 K": 9e+20, "600 K": 1e+21, "900 K": 1e+21}, "seebeck_coefficient_at_that_power_factor_microvolt_per_K": {"300 K": -163, "600 K": -221, "900 K": -261}, "gap_of_these_bands_eV": 0.65}, "structure": {"cell": {"a": 5.846}, "sites": [["Cu", "3c", 0, 0.5, 0.5], ["V", "1b", 0.5, 0.5, 0.5], ["Te", "4e", 0.2467, 0.2467, 0.2467]], "relaxed_in": "r²SCAN+rVV10", "starting_structure": "a calculated one from the Materials Project"}, "ground_state": {"method": "r²SCAN+rVV10", "program": "dft", "energy_above_hull_meV_per_atom": 0, "magnetic_order": "none"}, "notes_on_the_results": {"notes": ["The undoped crystal's own electrons and holes change the coefficient by 10 μV/K or more up to 10¹⁹ per cm³ at 600 K and up to 10²⁰ at 900 K, and the second set's often at heavier doping and lower temperature too. Those values, of which some even have their sign reversed, hang on the gap, and on giving electrons and holes the same relaxation time. r²SCAN usually makes a gap too narrow. HSE06 gives these bands a gap of 1.00 eV.", "The bands have a gap of 0.65 eV, against a gap of 0.74 eV without spin–orbit coupling.", "Within 0.3 eV of their bottom, the conduction bands have minima at X (3 valleys), at M (3 valleys, 0.03 eV higher), at Γ (one valley, 0.06 eV higher), at a point near k = (0.45, 0.3, 0) (3 valleys, with one spin, 0.18 eV higher) and further off at other points. Here k is in the reciprocal axes of the conventional cell. Valleys with a barrier of under 15 meV between them count as one. Where the coupling parts the spins, a valley that is named for a point may lie beside it.", "The undoped values hang on the gap, and the coefficient above all on the assumption that electrons and holes have the same relaxation time. At 300 K the gap is too wide for the sums to give them.", "The highest power factor is sought among the dopings of 10¹⁷ to 10²¹ per cm³ that give the coefficient the carriers' own sign, and leave the Fermi level within 0.5 eV of the gap. At 600 and 900 K it is still rising at one of those limits."]}, "run_times": {"this_property": ["r²SCAN single point, 2 runs (8 atoms): 5 s (54 k-points) and 9 s (256 k-points) on 4 vCPUs (Intel Xeon).", "r²SCAN single point with band energies (8 atoms, 108 k-points, bands at 51 k-points): 8 s on 16 vCPUs (Intel Xeon).", "r²SCAN single point with band energies (8 atoms, 108 k-points, bands at 44 k-points): 7 s on 4 vCPUs (AMD EPYC 9R45).", "r²SCAN+SOC single point with band energies, 2 runs (8 atoms, 5×5×5 k-mesh): 22 s (bands at 11 k-points) and 40 s (bands at 19 k-points) on 4 vCPUs.", "r²SCAN+SOC single point with band energies (8 atoms, 5×5×5 k-mesh, bands at 93 k-points): 4 s on one H100 GPU.", "BoltzTraP2, band interpolation and Boltzmann transport (8 atoms, 16 bands, 87 irreducible k-points): 7 s on 4 vCPUs (Intel Xeon).", "BoltzTraP2, band interpolation and search for valleys (8 atoms, 16 bands, 87 irreducible k-points): 4 s on 4 vCPUs (AMD EPYC).", "Together these used 8.4 vCPU-minutes and 4 s of an H100."]}}